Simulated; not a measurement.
{"title": "Cl* + H* → HCl(g), at the two atoms of one dimer (Ga–Cl and As–H) on GaAs(001)-c(4×4)α", "sort": "recombinative desorption", "process": "epitaxy on GaAs from the vapour, or its doping, pretreatment or contamination", "equation": "Cl* + H* → HCl(g)", "surface": "GaAs(001)-c(4×4)α: blocks of three Ga–As dimers on a whole layer of As. It is clean but for the reacting site. The site is the two atoms of one dimer (Ga and As), of which the first bears Cl and the second H. That dimer is the middle one of its block. In the equation, * marks a group on the surface.", "series": [{"series": "recombinative desorption, as the reaction changes (crystal: GaAs; face: (001)-c(4×4)α; cover of the other sites: none; site: the two atoms of one dimer)", "what_changes": "the reaction", "here": "Cl* + H* → HCl(g), at the two atoms of one dimer (Ga–Cl and As–H)"}, {"series": "recombinative desorption, as the face changes (reaction: Cl* + H* → HCl(g); crystal: GaAs; cover of the other sites: none)", "what_changes": "the face", "here": "(001)-c(4×4)α, at the two atoms of one dimer (Ga–Cl and As–H)"}], "method": {"slab": "The slab has 8 atomic layers, and was built at the bulk's r²SCAN+rVV10 lattice constants. Its lowest two layers are held, as is the underside's ending of H on three dangling bonds in four. The top's reconstruction and cover were chosen, and weren't tested against others. For this record DFT relaxed all but the 28 held atoms of the slab's 76 (Ga₂₇As₃₅H₁₃Cl), in a periodic cell of 11.30 by 11.30 Å at 90° (1.28 nm²) that is 25 Å high.", "dft": "Plane-wave PAW DFT in our DFT code, with a cutoff of 510 eV (around which the plane waves fade out), a 2×2 mesh of k-points shifted from Γ by 0.5 and 0.5 of a step, Gaussian smearing of 0.02 eV and a dipole correction. Each gas is one molecule in a box, at the same cutoff. Structures were converged on r²SCAN+rVV10's own forces, to 0.03 eV/Å unless a doubt says otherwise, by our optimiser, in which a learned potential only chooses the next point. Each energy is then a single point with a search for lower electronic states, magnetic ones included. The values in HSE06-D3(BJ), rev-vdW-DF2 and RPBE are such single points on r²SCAN+rVV10's structures, and not those methods' own minima or saddles. RPBE has no dispersion term, so can put a state that dispersion binds, as it does a large adsorbed molecule, far too high.", "search": "Paths were searched with the potential PET-MAD (PET-MAD-S 1.6, learned from r²SCAN without spin), with D3(BJ) added. From 1 choice of reacting atoms it relaxed 95 poses with the bonds half made, tried to climb from 1 of them to saddles, and drove the bonds from 10 other starts, and found 11 paths, repeats included. One of the lowest paths was then tried in DFT. Each saddle has a negative curvature in DFT, and was followed down on both sides. A lower path, or another reaction altogether, may exist.", "zero_point_terms": "They are harmonic, from the vibrations of 8 atoms at and around the reacting bonds, with all the others held. Each is for r²SCAN+rVV10's own states, and needn't suit a method whose value is between others.", "warnings": "The optimiser's points go through the program's interface for dynamics, which can warn of a trajectory's energy whenever the search jumps to an unrelated structure. A real change of electronic state at a given structure shows against its single point, and is then listed as a doubt."}, "known_errors": ["This sort of step missed our check against measurements. Against 6 measured barriers to the desorption of H₂ from Si, Ge and diamond, and of HCl and HBr from Ge, with zero-point terms added and the lowest of our mechanisms for each, r²SCAN+rVV10 was off by 0.33 eV on average (15% of their mean size), and too high in 4. On the same structures the error was 0.34 eV (15%) in HSE06-D3(BJ), 0.43 eV (19%) in rev-vdW-DF2, 0.49 eV (21%) in RPBE. Of 8 differences over 0.3 eV between those cases, r²SCAN+rVV10 had the right sign in 8, and was off by 0.63 eV (39%) on average. Most of the references rest on desorption peaks with an assumed prefactor, and are uncertain by about 15%. The largest misses, on diamond, are each for one mechanism. ", "In 94 random steps of this kind, a second search with two to four times the tries found a path more than 0.1 eV lower, or one with no barrier, in 6, where barriers averaged 1.0 eV. Six slower ones hadn't ended, and neither search can find a mechanism that wasn't among its routes.", "On our structures, mostly of non-metals, VASP's single points repeated 133 of r²SCAN+rVV10's barriers to 0.008 eV on average (1% of their mean size), and 159 reaction energies to 0.012 eV (1%). A finer k-mesh moved such values by under 0.01 eV on average (under 1%), and by 0.17 eV at most.", "Energies are electronic ones, extrapolated to no smearing, with no zero-point, thermal or entropy terms and no spin–orbit coupling. They hold for this slab and coverage, and the slab's size wasn't varied for this case."], "reacting_bonds": {"site_and_mechanism": "the two groups join and leave", "bonds_to_form": ["Cl76–H75"], "bonds_to_break": ["As6–H75"], "bonds_free_to_break_or_stay": ["Ga4–Cl76"]}, "outcome": "One saddle was found on the path. The path's largest rise is from the surface before the step to the products apart.", "values": [{"quantity": "barrier", "definition": "The energy of the saddle less that of the surface before the step.", "eV": {"r²SCAN+rVV10": 1.08, "HSE06-D3(BJ)": 1.14, "rev-vdW-DF2": 0.96, "RPBE": 1.03}, "agreement": "The slab's 3 methods with dispersion span 0.18 eV, or 17% of r²SCAN+rVV10's value.", "zero_point_term_to_add_eV": {"r²SCAN+rVV10": -0.09}}, {"quantity": "reverse barrier", "definition": "The energy of the saddle less that of the path's end.", "eV": {"r²SCAN+rVV10": 0.26, "HSE06-D3(BJ)": 0.32, "rev-vdW-DF2": 0.29, "RPBE": 0.38}, "agreement": "The slab's 3 methods with dispersion span 0.06 eV, or 23% of r²SCAN+rVV10's value.", "zero_point_term_to_add_eV": {"r²SCAN+rVV10": -0.07}}, {"quantity": "largest rise", "definition": "Each method's own largest rise from one state to a later one, between the reactants and the products, among the states that it calculated. In r²SCAN+rVV10 it's from the surface before the step to the products apart.", "eV": {"r²SCAN+rVV10": 1.12, "HSE06-D3(BJ)": 1.15, "rev-vdW-DF2": 0.96, "RPBE": 1.03}, "agreement": "The slab's 3 methods with dispersion span 0.19 eV, or 17% of r²SCAN+rVV10's value.", "zero_point_term_to_add_eV": {"r²SCAN+rVV10": -0.05}}, {"quantity": "reaction energy", "definition": "The energy of the products apart less that of the surface before the step. It's negative where the step releases energy. The surface after is the lowest of 2 relaxed forms.", "eV": {"r²SCAN+rVV10": 1.12, "HSE06-D3(BJ)": 1.15, "rev-vdW-DF2": 0.9, "RPBE": 0.62}, "agreement": "The slab's 3 methods with dispersion agree on the sign, and span 0.25 eV, or 22% of r²SCAN+rVV10's value. RPBE, without dispersion, has the same sign as r²SCAN+rVV10.", "zero_point_term_to_add_eV": {"r²SCAN+rVV10": -0.05}}, {"quantity": "reaction energy before anything leaves", "definition": "The energy of the path's end less that of the surface before the step.", "eV": {"r²SCAN+rVV10": 0.82, "HSE06-D3(BJ)": 0.82, "rev-vdW-DF2": 0.67, "RPBE": 0.65}, "agreement": "The slab's 3 methods with dispersion agree on the sign, and span 0.15 eV, or 18% of r²SCAN+rVV10's value. RPBE, without dispersion, has the same sign as r²SCAN+rVV10.", "zero_point_term_to_add_eV": {"r²SCAN+rVV10": -0.02}}, {"quantity": "desorption energy of what leaves", "definition": "The energy of the products apart less that of the path's end. It includes the surface's relaxation afterwards, and no barrier to it was searched for.", "eV": {"r²SCAN+rVV10": 0.3, "HSE06-D3(BJ)": 0.33, "rev-vdW-DF2": 0.22, "RPBE": -0.03}, "agreement": "The slab's 3 methods with dispersion agree on the sign, and span 0.11 eV, or 37% of r²SCAN+rVV10's value.", "zero_point_term_to_add_eV": {"r²SCAN+rVV10": -0.04}}], "rate_constants": {"about": "log₁₀ of rates in s⁻¹ over one saddle at one site, by harmonic transition-state theory. Each takes its method's energies, and r²SCAN+rVV10's quantum vibrations of the atoms that the zero-point terms cover, with those under 50 cm⁻¹ raised to that. The spread is that of the methods with dispersion. It isn't the whole error, since tunnelling, other paths, anharmonic motion and the other atoms' entropy are left out. None is given where a barrier is too low for the theory, or from a molecule that the method binds by under 3kT. They haven't been checked against measurements, and aren't rates of growth or etching.", "tables": [{"of": "From the surface before the step over the saddle.", "rates": [{"celsius": 400, "log10_per_second": {"r²SCAN+rVV10": 5.3, "HSE06-D3(BJ)": 4.8, "rev-vdW-DF2": 6.2, "RPBE": 5.6}, "spread_in_decades": 1.4}, {"celsius": 550, "log10_per_second": {"r²SCAN+rVV10": 6.7, "HSE06-D3(BJ)": 6.3, "rev-vdW-DF2": 7.4, "RPBE": 7.0}, "spread_in_decades": 1.1}, {"celsius": 700, "log10_per_second": {"r²SCAN+rVV10": 7.7, "HSE06-D3(BJ)": 7.3, "rev-vdW-DF2": 8.3, "RPBE": 7.9}, "spread_in_decades": 1.0}]}, {"of": "Backwards from the path's end over the saddle. The molecule can desorb instead, so this doesn't rank gases by how readily they react.", "rates": [{"celsius": 400, "log10_per_second": {"r²SCAN+rVV10": 10.2, "HSE06-D3(BJ)": 9.8, "rev-vdW-DF2": 10.0, "RPBE": null}, "spread_in_decades": 0.4}, {"celsius": 550, "log10_per_second": {"r²SCAN+rVV10": 10.5, "HSE06-D3(BJ)": 10.1, "rev-vdW-DF2": null, "RPBE": null}}, {"celsius": 700, "log10_per_second": {"r²SCAN+rVV10": 10.7, "HSE06-D3(BJ)": 10.4, "rev-vdW-DF2": null, "RPBE": null}}]}]}, "states": {"about": "All of these are r²SCAN+rVV10's, unless a key names another method. An atom's number is its place in the cell, and a bonded neighbour is any atom within about 1.3 times the sum of the covalent radii, which at a saddle can be a mere contact. Energies count from the surface before the step, with any arriving gas far away. An imaginary wavenumber is from DFT's curvature along a direction that the optimiser's model gave, so its size is a lower limit. Stiff vibrations are the harmonic ones above 1300 cm⁻¹, of the atoms around the reacting bonds alone. Bader's charges are left out where their basins were doubtful, and on a slab with covalent bonds between like atoms, where their signs can mislead. Löwdin's are on another scale, and are too positive by the electrons that their orbitals miss, as their mean shows. A slab's gap and edges are those of the whole thin slab at its k-points, surface states and underside included, so they aren't the material's own. Those points omit Γ, so they can overstate even the slab's gap, and serve only to compare states. Where a molecule has no bound empty level, its LUMO is a state of its box. The dipole is the whole cell's, and is positive where its positive end is on top.", "in_order": [{"state": "the surface before the step", "is": "a minimum", "energy_eV": 0.0, "lengths_Å": {"Cl76–H75": 3.84, "As6–H75": 1.51, "Ga4–Cl76": 2.16}, "stiff_vibrations_per_cm": [2181], "bonded_neighbours_Å": {"Ga4": "Cl76 2.16, As11 2.43, As10 2.43, As6 2.59", "As6": "H75 1.51, As12 2.47, As14 2.47, Ga4 2.59", "H75": "As6 1.51", "Cl76": "Ga4 2.16"}, "loewdin_charges_e": {"Ga4": 0.31, "As6": 0.22, "H75": 0.07, "Cl76": -0.27, "mean of all atoms": 0.03}, "gap_eV": {"r²SCAN+rVV10": 1.05, "HSE06-D3(BJ)": 1.5}, "band_edges_from_the_vacuum_eV": {"r²SCAN+rVV10": {"highest_filled": -5.29, "lowest_empty": -4.25}, "HSE06-D3(BJ)": {"highest_filled": -5.51, "lowest_empty": -4.01}}, "dipole_e_Å": -0.41}, {"state": "the path's start", "is": "a minimum", "energy_eV": 0.0, "lengths_Å": {"Cl76–H75": 3.85, "As6–H75": 1.51, "Ga4–Cl76": 2.16}}, {"state": "the saddle", "is": "a saddle", "energy_eV": 1.08, "lengths_Å": {"Cl76–H75": 1.61, "As6–H75": 1.78, "Ga4–Cl76": 2.43}, "angles_deg": {"As6–H75–Cl76": 138, "Ga4–Cl76–H75": 73}, "imaginary_wavenumber_per_cm": 663, "bonded_neighbours_Å": {"Ga4": "As11 2.41, As10 2.41, As6 2.48, Cl76 2.43", "As6": "H75 1.78, As12 2.48, As14 2.48, Ga4 2.48", "H75": "Cl76 1.61, As6 1.78", "Cl76": "H75 1.61, Ga4 2.43"}, "loewdin_charges_e": {"Ga4": 0.26, "As6": 0.02, "H75": 0.16, "Cl76": -0.17, "mean of all atoms": 0.03}, "gap_eV": {"r²SCAN+rVV10": 1.05, "HSE06-D3(BJ)": 1.49}, "dipole_e_Å": -0.27}, {"state": "the path's end", "is": "a minimum", "energy_eV": 0.82, "lengths_Å": {"Cl76–H75": 1.29, "As6–H75": 2.99, "Ga4–Cl76": 2.83}, "stiff_vibrations_per_cm": [2853], "bonded_neighbours_Å": {"Ga4": "As11 2.40, As10 2.40, As6 2.48", "As6": "Ga4 2.48, As14 2.50, As12 2.50", "H75": "Cl76 1.29", "Cl76": "H75 1.29"}, "loewdin_charges_e": {"Ga4": 0.2, "As6": -0.04, "H75": 0.28, "Cl76": -0.05, "mean of all atoms": 0.03}, "gap_eV": {"r²SCAN+rVV10": 1.16, "HSE06-D3(BJ)": 1.61}, "dipole_e_Å": 0.06}, {"state": "the surface after the step", "is": "a minimum", "bonded_neighbours_Å": {"Ga4": "As10 2.40, As11 2.40, As6 2.47", "As6": "Ga4 2.47, As12 2.51, As14 2.51"}, "loewdin_charges_e": {"Ga4": 0.25, "As6": 0.02, "mean of all atoms": 0.03}, "gap_eV": {"r²SCAN+rVV10": 1.15, "HSE06-D3(BJ)": 1.6}, "band_edges_from_the_vacuum_eV": {"r²SCAN+rVV10": {"highest_filled": -4.94, "lowest_empty": -3.79}, "HSE06-D3(BJ)": {"highest_filled": -5.14, "lowest_empty": -3.54}}, "dipole_e_Å": -0.17}, {"state": "the leaving gas", "is": "a molecule of HCl", "lengths_Å": {"Cl76–H75": 1.28}, "stiff_vibrations_per_cm": [2973], "bonded_neighbours_Å": {"H75": "Cl76 1.28", "Cl76": "H75 1.28"}, "loewdin_charges_e": {"H75": 0.28, "Cl76": -0.19, "mean of all atoms": 0.05}, "homo_lumo_gap_eV": {"r²SCAN+rVV10": 7.77, "HSE06-D3(BJ)": 8.29}}]}, "structures": {"about": "Positions in Å of the reacting groups and the atoms that hold them, with the vacuum along +z. The slab is periodic in its plane, so two bonded atoms may be printed a cell apart. The minima and saddles are r²SCAN+rVV10's.", "the path's start": "Ga4 6.21 6.21 16.67; As6 8.04 8.04 16.45; As10 7.13 4.33 15.43; As11 4.33 7.13 15.43; As12 9.93 7.05 15.22; As14 7.05 9.93 15.22; H75 8.61 8.61 17.73; Cl76 5.99 5.99 18.81", "the saddle": "Ga4 6.38 6.38 16.38; As6 8.13 8.13 16.53; As10 7.14 4.29 15.45; As11 4.29 7.14 15.45; As12 9.93 7.05 15.23; As14 7.05 9.93 15.23; H75 7.61 7.61 18.16; Cl76 6.57 6.57 18.79", "the path's end": "Ga4 6.48 6.48 16.25; As6 8.20 8.20 16.74; As10 7.14 4.31 15.45; As11 4.31 7.14 15.45; As12 9.86 7.09 15.24; As14 7.09 9.86 15.24; H75 6.99 6.98 19.19; Cl76 6.08 6.08 19.03"}, "run_times": ["relaxations with the learned potential PET-MAD and D3(BJ) (76 atoms): 27 s on 8 vCPUs (AMD EPYC).", "search for the step's paths with the learned potential PET-MAD and D3(BJ) (76 atoms): 413 s on 16 vCPUs (AMD EPYC).", "r²SCAN+rVV10 relaxation in our DFT code, with the learned potential PET-MAD choosing the steps, 3 runs (74 to 76 atoms): 69 to 311 s each on 16 vCPUs (AMD EPYC, Intel Xeon).", "r²SCAN+rVV10 single point in our DFT code, with a search for lower electronic states, 7 runs (74 to 76 atoms): 120 to 479 s each on 16 vCPUs (AMD EPYC, Intel Xeon, Intel Xeon Platinum 8488C).", "r²SCAN+rVV10 search for saddles and their ends in our DFT code, with the learned potential PET-MAD choosing the steps (76 atoms): 438 s on 16 vCPUs (AMD EPYC).", "r²SCAN+rVV10 relaxation of a molecule in our DFT code, with the learned potential PET-MAD choosing the steps (2 atoms): 17 s on 8 vCPUs (Intel Xeon).", "r²SCAN+rVV10 single point of a molecule in our DFT code, with a search for lower electronic states (2 atoms): 20 s on 8 vCPUs (AMD EPYC 9755).", "rev-vdW-DF2 single point of a molecule in our DFT code, with a search for lower electronic states (2 atoms): 17 s on 8 vCPUs (AMD EPYC 9755).", "RPBE single point of a molecule in our DFT code, with a search for lower electronic states (2 atoms): 9 s on 8 vCPUs (AMD EPYC 9755).", "HSE06-D3(BJ) single point of a molecule in our DFT code, with a search for lower electronic states (2 atoms): 34 s on 8 vCPUs (Intel Xeon).", "rev-vdW-DF2 single point in our DFT code, with a search for lower electronic states (76 atoms): 140 s on 16 vCPUs (Intel Xeon).", "RPBE single point in our DFT code, with a search for lower electronic states (76 atoms): 216 s on 16 vCPUs (Intel Xeon).", "HSE06-D3(BJ) single point in our DFT code, with a search for lower electronic states (76 atoms): 23 s on one H100.", "rev-vdW-DF2 single points on 3 structures in our DFT code, with a search for lower electronic states (76 atoms): 1,646 s on 16 vCPUs (Intel Xeon).", "RPBE single points on 3 structures in our DFT code, with a search for lower electronic states (76 atoms): 387 s on 16 vCPUs (Intel Xeon).", "HSE06-D3(BJ) single points on 3 structures in our DFT code, with a search for lower electronic states (76 atoms): 64 s on one H100.", "r²SCAN+rVV10 force constants by finite differences in our DFT code, 4 runs (74 to 76 atoms): 592 to 1,442 s each on 16 vCPUs (AMD EPYC, Intel Xeon).", "r²SCAN+rVV10 force constants by finite differences in our DFT code (2 atoms): 42 s on 8 vCPUs (AMD EPYC 9755)."]}